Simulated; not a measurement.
{"material": "amorphous Mg₀.₈Ba₀.₂O₁ on monolayer WS₂", "family": "amorphous insulators on monolayer channels", "design": {"channel": "WS2", "host": "Mg", "guest": "Ba", "share": 0.2, "nitrogen": 0}, "what": "band alignment of amorphous Mg₀.₈Ba₀.₂O₁ and monolayer WS₂, as the mean of 16 stacks", "method": "A stack is periodic, with one perfect trigonal prismatic sheet of 12 formula units between the two faces of a film of the insulator. The film was melted and quenched alone by the learned potential PET-MAD, with every mass set to 25 u, and four hydrogens on each face, which extra anions balance (two H₂O in an oxide). Restraints kept it within 21 Å, the anions apart, and each hydrogen on an anion near its face. That potential, with D3's dispersion, laid the sheet on the film and set the stack's height. Then r²SCAN+rVV10 relaxed its atoms for up to about eight steps at Γ, and r²SCAN at one other k-point lined up the sheet and the film's middle by the potentials at their atoms. The insulator's edges are medians over 6 cells of the glass alone, which PET-MAD quenched and r²SCAN relaxed. They are from PBE0 with 1/ε∞ of exact exchange, in one snapshot of PET-MAD's zero-point and 300 K vibrations. The sheet is cut from the 2H crystal, as r²SCAN+rVV10 relaxes that. Its edges are the free sheet's in HSE06, each moved as spin–orbit coupling moves r²SCAN's. The code is our DFT code, but for the crystal, the spin–orbit shifts and the glass's ε∞, which are VASP's. The optical permittivity is from r²SCAN in VASP.", "check_against_measurements": {"summary": "This method failed its check, against 20 barriers for holes by photoemission on MoS₂ and WS₂ of one or more layers. A change of insulator was 1.31 eV off (root mean square), where 0.5 was allowed and predicting no change gives 1.28. The values were 1.0 eV off, and the worst, one each of TiO₂ and ZnO, 2.5 eV. Three changes of channel on silica were 0.95 eV off, against 0.57. Six conduction edges by internal photoemission were from 0.4 eV too low to 1.4 eV too high. These figures are from before hydrogen was tethered to the anions in the melt. The channel's gap, which the barrier for electrons subtracts, is unchecked, as are the density, the permittivity and the bonds.", "properties": {}}, "caveats": ["The barriers rest on the dipoles of the film's faces, which the potential and the assumed amount of hydrogen set, and the standard errors leave that out. The potential feels no long-range field, and nothing keeps a film unpolarised. So a stack's barriers are for the film's middle, between faces whose own can differ by 2 eV. An insulator that is grown on a sheet may meet it quite differently, and its screening of the sheet's gap isn't included.", "A stack has a gap if r²SCAN gives it over 0.3 eV at its one k-point. The others are averaged in, and the mean is unsound if they are the majority.", "By our own rule, a cell is partly crystallised if its cations' strongest Bragg peak is over half a perfect crystal's. Glassy ones have 0.15 to 0.4 of it, and some lie between.", "The hybrid's gaps of these glasses can miss those of real films by about 2 eV either way. Silica's is 9.9 eV against a measured 8.9 (Afanas'ev and Stesmans, 2000).", "The quick quench leaves defects in some films, such as molecules of water, or silicon with under four anions."], "percent_of_stacks_with_a_gap": 75.0, "channel_gap_ev": 2.09, "values": {"electron_barrier_ev": 3.209, "hole_barrier_ev": 0.093, "insulator_gap_ev": 5.392, "density_g_cm3": 3.654, "optical_permittivity": 3.071}, "standard_errors_of_sampling": {"electron_barrier_ev": 0.091, "hole_barrier_ev": 0.091, "insulator_gap_ev": 0.075, "density_g_cm3": 0.025, "optical_permittivity": 0.01}, "standard_deviation_between_stacks_ev": 0.306, "with_the_glass_edges_from": {"r2scan": {"electron_barrier_ev": 2.585, "hole_barrier_ev": -1.378}, "hse06": {"electron_barrier_ev": 2.734, "hole_barrier_ev": -0.608}, "dielectric_dependent_pbe0_at_rest": {"electron_barrier_ev": 3.269, "hole_barrier_ev": 0.269}}, "partly_crystallised_but_counted_with_the_rest": {"stacks": "0 of 16", "cells_of_the_glass": "0 of 6"}, "estimate_for_four_sheets": {"how": "No such stack was calculated. Four free sheets' edges are placed by the potentials at their outermost sheet's atoms, in the monolayer's line-up. They are from a 6×6 k-mesh, which can widen the gap by about 0.1 eV.", "electron_barrier_ev": 3.244, "hole_barrier_ev": 0.474, "channel_gap_ev": 1.674}, "definitions": "The barrier for holes is the channel's valence edge less the insulator's, and that for electrons is the insulator's conduction edge less the channel's. By our own rule, the glass's valence edge passes over one filled level for every 20 anions, which in oxides usually puts it 0.2 to 0.7 eV under the highest, and with nitrogen can put it further. Its conduction edge passes over up to as many empty levels that are spread over fewer than ten atoms.", "run_times": ["r²SCAN and HSE06 on the channel in our DFT code, 2 runs (3 to 12 atoms): 22 to 28 s each on 16 vCPUs (AMD EPYC, Intel Xeon).", "melt, quench and vibrations of the glass with PET-MAD, 6 runs (120 atoms): 1,067 to 2,972 s each on 4 vCPUs (AMD EPYC, Intel Xeon).", "r²SCAN relaxation of the glass in our DFT code, 6 runs (120 atoms): 136 to 436 s each on 16 vCPUs (AMD EPYC, Intel Xeon).", "levels of the glass in our DFT code, once with HSE06 and twice with dielectric-dependent PBE0, 6 runs (120 atoms): 425 to 1,077 s each on 16 vCPUs (AMD EPYC, Intel Xeon).", "melt and quench of the film with PET-MAD, 16 runs (142 atoms): 2,231 to 6,253 s each on 4 vCPUs (AMD EPYC).", "relaxation of the sheet on the film with PET-MAD and D3, 16 runs (178 atoms): 315 to 728 s each on 4 vCPUs (AMD EPYC).", "r²SCAN+rVV10 relaxation of the stack in our DFT code, 16 runs (178 atoms): 97 to 326 s each on 16 vCPUs (AMD EPYC, Intel Xeon)."]}